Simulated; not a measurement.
{"formula": "YPdSi2", "space_group": "Pnma", "property": "surface energy and work function", "of": {"face": "(2 1 0)", "termination": "Pd, with Si at 0.16 Å beneath it as cut"}, "method": {"name": "r²SCAN on a slab", "program": "dft", "known_error": "In our r²SCAN tests, work functions were 0.2 eV too low on average and up to 0.7 (37 faces of 16 crystals), and five elements' mean surface energies within 21% of measurement; compounds' are untested."}, "notes": ["The surface stress is rough: in our test on one face of a metal, it went from 0.8 to 1.9 N/m with the mesh and the thickness.", "The cut breaks 15.0 Y–Si (2.96 to 3.10 Å), 7.5 Pd–Si (2.50 to 2.56 Å), 7.5 Y–Pd (3.26 to 3.35 Å), 3.8 Si–Si (2.39 Å) and 1.9 Pd–Pd (3.06 Å) bonds per nm², for the two new faces together.", "The slab is bare and stoichiometric. A learned potential (PET-OMat) chose its cut and starting positions, from which r²SCAN relaxed it. A reconstruction may have been missed, and no other thickness was tried."], "structure": {"cell": {"a": 7.206, "b": 3.913, "c": 10.024}, "sites": [["Y", "4c", 0.1372, 0.25, 0.1302], ["Pd", "4c", 0.0013, 0.25, 0.6176], ["Si", "4c", 0.1647, 0.25, 0.823], ["Si", "4c", 0.2186, 0.25, 0.4311]], "relaxed_in": "r²SCAN", "starting_structure": "a guess, made by putting other elements into another crystal's structure, and relaxing or resizing it with learned potentials", "slab": {"atoms": 64, "thickness_A": 10.6, "surface_cell": {"a": 10.02, "b": 10.64, "gamma": 90.0}}}, "values": {"surface_energy_J_per_m2": 1.14, "work_function_eV": 4.14, "tensile_surface_stress_averaged_over_directions_N_per_m": 1.1, "outer_atoms_move_out_from_slab_middle_A": {"Pd": -0.32}}, "ground_state": {"method": "r²SCAN", "program": "dft", "energy_above_hull_meV_per_atom": 0, "magnetic_order": "none"}, "run_times": {"this_property": ["The learned potential PET-OMat, first guess at the structure, which DFT may not use (16 atoms): 6 s on 4 vCPUs (AMD EPYC).", "The learned potential PET-OMat, screening and relaxations of candidate slabs, 3 runs (at most 112 atoms): from 49 s (1 face) to 2.8 min (13 faces) on 16 vCPUs, summing to 4.7 min.", "r²SCAN relaxation in a fixed cell, 4 runs (cell with vacuum): from 21 s (32 atoms, 40 k-points, 5 steps) to 1.8 min (32 atoms, 40 k-points, 6 steps) on 16 vCPUs, summing to 3.7 min.", "r²SCAN single point, 7 runs: from 24 s (16 atoms, 756 k-points) to 89 s (32 atoms, 84 k-points, cell with vacuum) on 16 vCPUs, summing to 5.3 min.", "Together these used 3.7 vCPU-hours.", "These runs were for 4 cuts of its faces together."]}}